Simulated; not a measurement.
{"formula": "Ta2Te", "space_group": "C2/m", "property": "band gap", "method": {"name": "HSE06, without phonons or spin–orbit coupling, but for the values that name the coupling", "program": "dft", "known_error": "In our tests HSE06 closed several narrow gaps, of up to 0.3 eV, and an optical one of 0.75 eV. A zero can also be false where the real crystal has a lower symmetry."}, "notes": ["The calculation keeps the crystal's symmetry, so it could miss a gap that needs orbitals or charges to order, or atoms to pair."], "caution": "The crystal's structure or ground state is in some doubt; see the notes after the results.", "values": {"band_gap_eV": 0.0, "band_gap_with_spin_orbit_eV": 0.0}, "structure": {"cell": {"a": 14.648, "b": 3.563, "c": 9.489, "beta": 93.06}, "sites": [["Ta", "4i", 0.0843, 0, 0.4136], ["Ta", "4i", 0.2142, 0, 0.1475], ["Ta", "4i", 0.2582, 0, 0.6197], ["Ta", "4i", 0.4116, 0, 0.3628], ["Te", "4i", 0.1397, 0, 0.8668], ["Te", "4i", 0.4326, 0, 0.817]], "relaxed_in": "r²SCAN", "starting_structure": "a calculated one from the Alexandria database"}, "ground_state": {"method": "r²SCAN", "program": "dft", "energy_above_hull_meV_per_atom": 95, "band_gap_eV": 0.0, "band_gap_with_spin_orbit_eV": 0.0, "magnetic_order": "none"}, "notes_on_the_results": {"notes": ["When HSE06 is made self-consistent with spin–orbit coupling, there is still no gap.", "The remaining notes are on the crystal's structure and ground state.", "Another structure of this formula, one built by analogy with a form of Ta₂Se, in space group P4/nmm, lies 71 meV per atom below the crystal."]}, "run_times": {"this_property": ["HSE06 single point with band energies (12 atoms, 81 k-points, bands at 11 k-points): 28 s on 16 vCPUs (AMD EPYC).", "HSE06 single point (12 atoms, 81 k-points): 33 s on 16 vCPUs (AMD EPYC).", "r²SCAN+SOC single point with band energies (12 atoms, 108 k-points, with a search for the band edges over many further k-points): 48 s on 16 vCPUs (AMD EPYC).", "HSE06+SOC single point with band energies (12 atoms, 81 k-points, bands at 2 k-points): 5.0 min on 32 vCPUs (AMD EPYC).", "Together these used 3.2 vCPU-hours."]}}